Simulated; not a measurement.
{"formula": "CeBi2MnO6", "space_group": "R3", "property": "band gap", "method": {"name": "HSE06, without phonons or spin–orbit coupling, but for the values that name the coupling", "program": "dft", "known_error": "In our tests on 44 magnetic insulators of 3d metals, HSE06 missed the measured gap, mostly an edge of absorption, by 0.7 eV on average, and was usually too wide."}, "notes": ["The least direct gap is taken within one spin.", "HSE06's band edges were sought on its k-mesh, at points where the ground state's bands lie at or near their edges, and where its own levels pointed to a narrower gap. So a place that symmetry doesn't fix is usually taken from those bands, and is only rough.", "Excitations within a partly filled d shell can absorb light far below this gap.", "That is with the moments along c, and is only an estimate, since a magnet's band edges may be other states in the two methods.", "Coordinates of k are in the reciprocal axes of the conventional cell.", "The remaining notes are on the crystal's structure and ground state.", "r²SCAN+U can choose the wrong magnetic order, or give one to a crystal that really has none."], "structure": {"cell": {"a": 5.975, "c": 14.685}, "sites": [["Ce", "3a", 0, 0, 0], ["Bi", "3a", 0, 0, 0.2174], ["Bi", "3a", 0, 0, 0.717], ["Mn", "3a", 0, 0, 0.5004], ["O", "9b", 0.0355, 0.6189, 0.778], ["O", "9b", 0.0398, 0.2898, 0.6106]], "relaxed_in": "r²SCAN+U (U = 1 eV on Ce and 1.7 eV on Mn)", "starting_structure": "a calculated one from the Alexandria database"}, "values": {"band_gap_eV": 2.56, "gap_type": "indirect, but nearly direct", "valence_top_at": "near k = (0.03, −0.02, 1.17)", "conduction_bottom_at": "zone-boundary point k = (0.5, 0, 0.5)", "least_direct_gap_eV": 2.58, "least_direct_gap_at": "near k = (0.03, −0.02, 1.17)", "band_gap_with_spin_orbit_eV": 2.5, "sizes_of_the_largest_moments_within_atomic_spheres_μB": {"Mn": 4.24}}, "ground_state": {"method": "r²SCAN+U", "program": "dft", "energy_above_hull_meV_per_atom": 119, "band_gap_eV": 1.31, "band_gap_with_spin_orbit_eV": 1.25, "magnetic_order": "ferromagnetic"}, "notes_on_the_results": {"notes": ["Both edges belong to the majority spin.", "The gap with spin–orbit coupling is HSE06's, less the 0.06 eV that the coupling takes from the gap in r²SCAN+U on this structure."]}, "run_times": {"this_property": ["HSE06 single point with band energies (10 atoms, 4×4×4 k-mesh, bands at 2 k-points, spin-polarised): 77 s on 16 vCPUs (Intel Xeon)."]}}